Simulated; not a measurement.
{"formula": "Sr2P4O12·6H2O", "space_group": "P-1", "property": "Seebeck coefficient against doping and temperature", "of": {"carriers": "electrons"}, "method": {"name": "Boltzmann equation at a constant relaxation time, on r²SCAN's bands with spin–orbit coupling", "program": "The DFT code and BoltzTraP2 26.3.1", "known_error": "In our only tests with gaps over 1 eV in r²SCAN, on three oxides and TiCoSb, whose gaps reach 2.2 eV, it fell short of all 14 measured coefficients, typically by a third."}, "notes": ["BoltzTraP2 interpolated the bands from 149 k-points that symmetry leaves distinct, and misses further points near the edges by about 1 meV.", "Each mass is that of one parabolic band with as many electrons and the same conductivity or Seebeck coefficient.", "The values without an axis are for grains of all orientations side by side. In so low a symmetry the axes are the conductivity's principal ones, which are found anew at each doping and temperature.", "While one sign of carrier conducts, the coefficient depends on how the relaxation time changes with energy, and not on its length. The second set of values has scattering in proportion to the density of states, which in doped crystals missed measurements by more, nearly always falling short, and sometimes had the wrong sign.", "The highest power factor is sought among the dopings of 10¹⁷ to 10²¹ per cm³ that give the coefficient the carriers' own sign, and leave the Fermi level within 0.5 eV of the gap.", "Doping only moves the Fermi level in the static crystal's bands, which is crude at 10²¹ per cm³. Phonon drag and polarons are left out, and whether the crystal can be so doped or so heated isn't calculated.", "The remaining notes are on the crystal's structure and ground state.", "A real form can lie above another if it is made at high pressure or temperature. DFT can also misrank two forms, as r²SCAN puts rutile above anatase, and hcp Co above bcc.", "The gap in r²SCAN is typically 20 to 30% too narrow, by our tests."], "caution": "Some of these results are doubtful; see the notes after them.", "structure": {"cell": {"a": 6.619, "b": 7.335, "c": 8.575, "alpha": 102.09, "beta": 109.91, "gamma": 95.34}, "sites": [["Sr", "2i", 0.096, 0.254, 0.1912], ["H", "2i", 0.2308, 0.5107, 0.7409], ["H", "2i", 0.2518, 0.4664, 0.913], ["H", "2i", 0.3411, 0.3264, 0.5716], ["H", "2i", 0.2824, 0.1441, 0.8973], ["H", "2i", 0.3432, 0.5317, 0.5556], ["H", "2i", 0.4772, 0.2958, 0.0415], ["P", "2i", 0.2593, 0.8037, 0.2608], ["P", "2i", 0.3435, 0.9077, 0.6263], ["O", "2i", 0.1393, 0.8974, 0.1274], ["O", "2i", 0.195, 0.9169, 0.7227], ["O", "2i", 0.2018, 0.8875, 0.4274], ["O", "2i", 0.2426, 0.5713, 0.8577], ["O", "2i", 0.2442, 0.4127, 0.5332], ["O", "2i", 0.2354, 0.5951, 0.2239], ["O", "2i", 0.3177, 0.2591, 0.9897], ["O", "2i", 0.4813, 0.1193, 0.6759], ["O", "2i", 0.4946, 0.7677, 0.6383]], "relaxed_in": "r²SCAN", "starting_structure": "a measured one from the Crystallography Open Database"}, "values": {"net_doping_per_cm3": [1e+18, 1e+19, 1e+20, 1e+21], "seebeck_coefficient_microvolt_per_K": {"300 K": [-408, -217, -70, null], "600 K": [-498, -302, -127, null], "900 K": [-551, -354, -170, null]}, "seebeck_coefficient_with_scattering_by_density_of_states_microvolt_per_K": {"300 K": [-359, -174, -46, null], "600 K": [-450, -256, -91, null], "900 K": [-502, -306, -127, null]}, "seebeck_coefficient_by_axis_microvolt_per_K": {"best conducting": {"300 K": [-408, -217, -70, null], "600 K": [-498, -302, -127, null], "900 K": [-552, -355, -170, null]}, "second": {"300 K": [-408, -217, -70, null], "600 K": [-498, -302, -127, null], "900 K": [-551, -354, -169, null]}, "third": {"300 K": [-408, -217, -70, null], "600 K": [-498, -302, -127, null], "900 K": [-551, -354, -169, null]}}, "conductivity_over_relaxation_time_1e18_per_ohm_m_s": {"300 K": [0.054, 0.54, 5.2, null], "600 K": [0.053, 0.53, 5.1, null], "900 K": [0.052, 0.52, 5.1, null]}, "conductivity_over_relaxation_time_by_axis_1e18_per_ohm_m_s": {"best conducting": {"300 K": [0.055, 0.55, 5.4, null], "600 K": [0.054, 0.54, 5.3, null], "900 K": [0.053, 0.53, 5.2, null]}, "second": {"300 K": [0.054, 0.54, 5.2, null], "600 K": [0.053, 0.53, 5.1, null], "900 K": [0.052, 0.51, 5.0, null]}, "third": {"300 K": [0.053, 0.52, 5.1, null], "600 K": [0.052, 0.51, 5.0, null], "900 K": [0.05, 0.5, 4.9, null]}}, "fermi_level_above_the_conduction_band_bottom_eV": {"300 K": [-0.06, 0.01, 0.15, null], "600 K": [-0.17, -0.04, 0.13, null], "900 K": [-0.3, -0.12, 0.1, null]}, "conductivity_mass_in_electron_masses": {"300 K": [0.52, 0.52, 0.54, null], "600 K": [0.53, 0.53, 0.55, null], "900 K": [0.55, 0.55, 0.56, null]}, "seebeck_mass_in_electron_masses": {"300 K": [0.51, 0.52, 0.52, null], "600 K": [0.52, 0.52, 0.52, null], "900 K": [0.52, 0.52, 0.53, null]}, "highest_power_factor_over_relaxation_time_1e10_W_per_m_K2_s": {"300 K": 3.0, "600 K": 8.3, "900 K": 15}, "doping_at_that_power_factor_per_cm3": {"300 K": 3e+19, "600 K": 9e+19, "900 K": 2e+20}, "seebeck_coefficient_at_that_power_factor_microvolt_per_K": {"300 K": -131, "600 K": -134, "900 K": -133}, "gap_of_these_bands_eV": 6.18}, "ground_state": {"method": "r²SCAN", "program": "dft", "energy_above_hull_meV_per_atom": 25, "magnetic_order": "none"}, "notes_on_the_results": {"notes": ["The bands have a gap of 6.18 eV, against a gap of 6.18 eV without spin–orbit coupling.", "Within 0.3 eV of their bottom, the conduction bands have minima at Γ (one valley).", "A null Seebeck coefficient at one doping is where the Fermi level would lie over 0.5 eV beyond the gap, which wasn't calculated.", "The remaining notes are on the crystal's structure and ground state.", "The crystal lies 25 meV per atom above another structure of this formula, one built by analogy with a form of CaH₆P₂O₉, in space group P-1 too but with its atoms arranged differently."]}, "run_times": {"this_property": ["r²SCAN+SOC single point with band energies, 3 runs (36 atoms, 36 k-points): from 25 s (bands at 20 k-points) to 77 s (bands at 111 k-points) on 16 vCPUs, summing to 2.8 min.", "BoltzTraP2, band interpolation and Boltzmann transport (36 atoms, 18 bands, 149 irreducible k-points): 6 s on 4 vCPUs (AMD EPYC).", "BoltzTraP2, band interpolation and search for valleys (36 atoms, 18 bands, 149 irreducible k-points): 4 s on 4 vCPUs (AMD EPYC).", "Together these used 46 vCPU-minutes."]}}